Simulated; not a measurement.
{"material": "amorphous Si₆₂Al₂₈Mg₁₀ oxide", "family": "silicate glasses and oxynitrides", "design": {"base": "Si", "second": "Mg", "second_percent": 10, "third": "Al", "third_percent": 28, "fourth": null, "fourth_percent": 0, "nitrogen": 0}, "nominal_atomic_percent": {"Al": 10.14, "Mg": 3.62, "O": 63.77, "Si": 22.46}, "method": "One cell of this glass, which learned potentials quenched from the melt and DFT then relaxed. One cell's values scatter about the glass's. Springs kept the hot anions from pairing. So fast a quench leaves more disorder than a real glass has, and the composition may really crystallise or unmix. VASP then calculated the cells in r²SCAN+rVV10 at one k-point, without spin. A cell counts as relaxed if no force is over 0.15 eV/Å. A learned potential proposes how the ions follow a strain or a field, and directions in which it slides are pinned. That can leave one cell's modulus a fifth too high. The moduli are Voigt's averages, an upper bound. Neighbours are counted within 1.32 times the cation's usual distance to its three nearest anions, and their means are over the cations. The mean bond length averages each kind of bond's median. The formation energy is from the elements' crystals and molecules, whose runs had their own cutoff and k-meshes, with no correction. The electrons' responses are plain r²SCAN's. The spectrum is of independent electrons on a finer mesh, with the empty bands raised by HSE06's shift. Tauc's line is fitted where α is 30,000 to 200,000 per cm, and no gap is given where it ends well below the cells' lowest transitions. The index is at 633 nm, from ε∞ in a finite field, with that spectrum's dispersion.", "check_against_measurements": {"summary": "Against measurements on dense films and bulk glasses of oxides and oxynitrides, this method's mean error, and its root-mean-square error in a change, were: density 1% low and 5% (45 cases); Young's modulus 18% low and 21% (29 cases); index 1% high and 3% (34 cases); dielectric constant κ 3% low and 37% (76 cases); Tauc gap 13% low and 23% (31 cases, and 1 with no value). Over amorphous materials of all sorts, they were 1% high and 2% for 50 bond lengths, and 1% high and 13% for 53 coordination numbers. No formation energy or thermal conductivity was compared.", "properties": {"density": {"bar": "met", "least_change_taken_as_resolved": "12%"}, "Young's modulus": {"bar": "missed, with an error in a change of 21% (23% among films), against a bar of 11% and 64% for predicting no change", "least_change_taken_as_resolved": "26%"}, "refractive index": {"bar": "missed, with an error in a change of 4.1% among films, against a bar of 3.5% and 19% for predicting no change", "least_change_taken_as_resolved": "7%"}, "dielectric constant κ": {"bar": "missed, with an error in a change of 37% (45% among films), against a bar of 15% and 90% for predicting no change", "least_change_taken_as_resolved": "57%"}, "Tauc gap": {"bar": "missed, with an error in a change of 23%, against a bar of 9% and 39% for predicting no change", "least_change_taken_as_resolved": "26%"}, "mean bond length": {"bar": "missed, with an error in a change of 2.7% among films, against a bar of 2% and 22% for predicting no change", "least_change_taken_as_resolved": "4%"}, "mean coordination number": {"bar": "missed, with an error in a change of 13% (15% among films), against a bar of 10% and 69% for predicting no change", "least_change_taken_as_resolved": "17%"}}}, "atoms_in_the_cell": {"Al": 10, "Mg": 4, "O": 63, "Si": 22}, "density_g_per_cm3": 2.788, "youngs_modulus_gpa": 103.63, "mean_coordination": 4.222, "mean_bond_length_angstrom": 1.735, "formation_energy_ev_per_atom": -3.013, "static_dielectric_constant": 6.292, "refractive_index": 1.591, "tauc_gap_ev": 6.299, "bulk_modulus_gpa": 77.49, "shear_modulus_gpa": 40.572, "electronic_dielectric_constant": 2.499, "hse06_gap_between_levels_at_gamma_ev": 5.883, "failures": [], "structure_from_the_learned_potential": {"cubic_cell_side_angstrom": 10.616, "positions_angstrom": {"Al": [[4.037, 4.182, 7.36], [4.228, 6.508, 0.818], [4.602, 2.136, 4.991], [2.898, 2.473, 9.722], [0.096, 2.203, 0.075], [8.24, 7.985, 9.472], [5.021, 4.021, 10.606], [5.112, 9.712, 8.067], [3.271, 6.959, 7.26], [9.304, 7.368, 5.611]], "Mg": [[8.98, 5.019, 9.664], [1.488, 10.513, 9.282], [3.787, 7.578, 4.028], [1.192, 8.553, 6.25]], "O": [[0.805, 4.851, 1.597], [8.702, 8.419, 6.786], [4.029, 3.674, 9.067], [8.969, 8.925, 1.586], [8.07, 0.991, 0.863], [1.037, 9.09, 2.263], [1.258, 5.581, 4.13], [0.365, 5.562, 9.554], [2.774, 1.537, 5.518], [4.147, 10.606, 1.527], [1.852, 7.459, 8.306], [7.069, 7.079, 8.562], [7.442, 9.322, 10.31], [1.391, 3.397, 10.185], [4.65, 10.378, 9.607], [7.816, 1.562, 8.98], [3.937, 2.598, 0.68], [10.394, 8.44, 4.648], [2.655, 1.578, 2.903], [8.812, 5.042, 7.779], [9.589, 4.424, 3.471], [4.92, 8.133, 0.579], [4.78, 2.978, 6.453], [6.961, 4.283, 3.311], [10.385, 0.912, 9.449], [2.594, 9.169, 0.084], [5.332, 0.697, 4.307], [8.243, 3.665, 5.621], [4.913, 4.997, 1.659], [9.925, 6.738, 2.548], [7.572, 10.084, 5.012], [9.807, 2.625, 7.637], [10.603, 1.916, 1.746], [5.298, 6.122, 3.925], [9.179, 3.194, 10.491], [4.784, 5.797, 7.46], [1.515, 10.245, 4.399], [8.572, 6.676, 0.168], [2.085, 1.124, 0.218], [3.023, 7.368, 2.107], [6.58, 3.24, 0.045], [2.93, 7.731, 5.731], [4.15, 10.49, 6.863], [2.861, 5.592, 0.065], [9.964, 8.105, 9.017], [2.552, 1.566, 8.275], [5.709, 8.529, 4.118], [7.243, 7.106, 2.373], [1.547, 10.187, 7.257], [0.426, 2.018, 4.257], [0.919, 7.402, 0.323], [9.749, 10.612, 3.301], [6.802, 10.077, 2.404], [8.456, 2.169, 3.47], [4.517, 3.433, 3.796], [9.086, 0.26, 7.065], [0.162, 4.162, 6.036], [4.564, 7.972, 8.278], [2.523, 5.212, 6.658], [7.839, 6.787, 4.847], [5.292, 5.823, 10.027], [0.215, 6.683, 6.282], [6.702, 9.85, 7.534]], "Si": [[5.558, 6.671, 8.651], [6.64, 7.143, 3.873], [5.382, 4.6, 3.184], [1.407, 4.96, 0.101], [6.344, 10.127, 3.958], [1.91, 8.229, 1.26], [7.807, 2.248, 10.455], [3.22, 1.317, 1.416], [8.698, 7.32, 1.656], [4.234, 9.54, 0.275], [0.623, 7.2, 9.324], [8.273, 3.676, 4.019], [9.253, 1.281, 8.276], [7.956, 9.808, 6.581], [2.759, 0.612, 6.989], [1.808, 1.217, 4.228], [0.255, 9.521, 3.594], [1.109, 5.412, 5.79], [9.355, 3.931, 6.807], [7.798, 10.009, 1.112], [0.126, 5.393, 2.952], [9.914, 1.588, 3.124]]}}, "structure_relaxed_by_dft": {"cubic_cell_side_angstrom": 10.588, "positions_angstrom": {"Al": [[4.032, 4.17, 7.334], [4.227, 6.491, 0.816], [4.579, 2.126, 4.978], [2.892, 2.466, 9.694], [0.114, 2.182, 0.082], [8.237, 7.975, 9.421], [5.004, 4.015, 10.573], [5.1, 9.695, 8.045], [3.274, 6.943, 7.241], [9.275, 7.339, 5.617]], "Mg": [[8.951, 5.003, 9.64], [1.467, 10.461, 9.263], [3.77, 7.568, 4.015], [1.186, 8.522, 6.239]], "O": [[0.807, 4.82, 1.592], [8.695, 8.415, 6.783], [4.019, 3.668, 9.04], [8.948, 8.903, 1.572], [8.05, 0.993, 0.864], [1.037, 9.074, 2.257], [1.26, 5.567, 4.117], [0.365, 5.547, 9.525], [2.761, 1.541, 5.512], [4.128, 10.576, 1.538], [1.869, 7.433, 8.291], [7.066, 7.065, 8.521], [7.431, 9.305, 10.254], [1.39, 3.383, 10.147], [4.654, 10.364, 9.588], [7.792, 1.565, 8.952], [3.924, 2.594, 0.681], [10.362, 8.395, 4.635], [2.635, 1.582, 2.907], [8.8, 5.059, 7.752], [9.555, 4.408, 3.458], [4.923, 8.113, 0.585], [4.786, 2.96, 6.441], [6.933, 4.272, 3.302], [10.348, 0.897, 9.429], [2.595, 9.142, 0.079], [5.307, 0.695, 4.291], [8.218, 3.646, 5.615], [4.902, 4.985, 1.651], [9.903, 6.719, 2.53], [7.562, 10.049, 4.975], [9.797, 2.64, 7.643], [10.571, 1.908, 1.752], [5.271, 6.104, 3.921], [9.169, 3.186, 10.467], [4.782, 5.782, 7.435], [1.508, 10.215, 4.401], [8.552, 6.66, 0.151], [2.062, 1.119, 0.225], [3.027, 7.346, 2.105], [6.564, 3.241, 0.046], [2.916, 7.703, 5.714], [4.123, 10.447, 6.842], [2.861, 5.582, 0.06], [9.964, 8.114, 9.0], [2.536, 1.556, 8.259], [5.685, 8.506, 4.106], [7.224, 7.08, 2.37], [1.52, 10.156, 7.239], [0.4, 2.011, 4.27], [0.918, 7.377, 0.33], [9.714, 10.572, 3.302], [6.769, 10.044, 2.378], [8.409, 2.151, 3.461], [4.478, 3.425, 3.789], [9.062, 0.294, 7.014], [0.167, 4.143, 6.008], [4.562, 7.959, 8.253], [2.528, 5.188, 6.644], [7.81, 6.761, 4.857], [5.289, 5.808, 9.997], [0.216, 6.659, 6.28], [6.68, 9.845, 7.491]], "Si": [[5.558, 6.655, 8.622], [6.618, 7.12, 3.87], [5.354, 4.587, 3.177], [1.41, 4.941, 0.097], [6.32, 10.099, 3.935], [1.911, 8.206, 1.262], [7.791, 2.249, 10.43], [3.202, 1.317, 1.422], [8.674, 7.299, 1.642], [4.233, 9.519, 0.281], [0.634, 7.182, 9.3], [8.24, 3.66, 4.011], [9.231, 1.285, 8.251], [7.941, 9.799, 6.548], [2.737, 0.606, 6.972], [1.789, 1.219, 4.228], [0.252, 9.486, 3.593], [1.116, 5.394, 5.776], [9.336, 3.929, 6.791], [7.774, 9.983, 1.093], [0.127, 5.373, 2.941], [9.873, 1.576, 3.124]]}}, "run_times": ["melt and quench on the learned potential PET-MAD-S 1.6 (with VASP's single points, to correct its pressure), 6 runs (97 to 100 atoms): 4,605 to 7,451 s each on 4 vCPUs (AMD EPYC).", "r²SCAN+rVV10 relaxation in VASP, 6 runs (97 to 100 atoms): 193 to 516 s each on 16 vCPUs (AMD EPYC, Intel Xeon).", "r²SCAN response to a field in VASP, 4 runs (99 to 100 atoms): 630 to 1,419 s each on 16 vCPUs (AMD EPYC, Intel Xeon).", "r²SCAN response to a field in VASP (again, by damped steps, as the Born charges had missed their sum rule), 2 runs (99 atoms): 1,559 to 1,832 s each on 16 vCPUs (AMD EPYC).", "r²SCAN+rVV10 force constants in VASP, 4 runs (99 to 100 atoms): 534 to 921 s each on 16 vCPUs (AMD EPYC).", "r²SCAN+rVV10 elastic constants in VASP, 6 runs (97 to 100 atoms): 649 to 1,152 s each on 16 vCPUs (AMD EPYC, Intel Xeon).", "HSE06 levels in VASP, 4 runs (99 to 100 atoms): 140 to 212 s each on 16 vCPUs (AMD EPYC).", "r²SCAN optical spectrum in VASP, 4 runs (99 to 100 atoms): 348 to 757 s each on 16 vCPUs (AMD EPYC, Intel Xeon)."]}